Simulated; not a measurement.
{"formula": "SrTiF5", "space_group": "P2_1/c", "property": "electric field gradients and quadrupole couplings", "method": {"name": "r²SCAN+U (U = 1.4 eV on Ti)", "program": "dft", "known_error": "In our tests on 74 crystals, none a known magnet or with a U, 83 quadrupole couplings lay typically 10% from the measured ones, but small ones can be far off, and in four salts with nearly degenerate d orbitals Fe's Mössbauer splittings were mostly 1.6 to 3 times too large."}, "notes": ["The gradients are for atoms at rest. Vzz is the tensor's principal value of largest size. A coupling is the size of eQVzz/h, for the isotope's tabulated quadrupole moment Q (Stone, IAEA, INDC(NDS)-0833, 2021). A site's number counts its element's sites in the structure's order.", "The gradients are those of the magnetic state, whose order, uneven filling of the orbitals or slight distortion can give a site a gradient or an asymmetry that the structure's symmetry forbids. Where it makes a site's atoms differ, the largest is given. An NQR line leaves out the hyperfine field of that order, which would split it.", "The remaining notes are on the crystal's structure and ground state.", "In our tests on five chlorides and bromides, the gap in r²SCAN with a U was up to 1.5 eV too narrow. We have tested no fluoride, whose gap may be several eV too narrow.", "r²SCAN+U can choose the wrong magnetic order, or give one to a crystal that really has none.", "A U can give moments to a compound with one d electron that really has none, as it does the metal SrVO₃, and VO₂, whose ions really pair."], "caution": "Some of these results are doubtful; see the notes after them.", "structure": {"cell": {"a": 7.174, "b": 7.25, "c": 14.806, "beta": 94.35}, "sites": [["Sr", "4e", 0, 0.1502, 0.1325], ["Sr", "4e", 0.3049, 0.1588, 0.4139], ["Ti", "4e", 0.193, 0.6774, 0.1262], ["Ti", "4e", 0.4951, 0.6212, 0.3365], ["F", "4e", 0.0028, 0.5145, 0.8955], ["F", "4e", 0.0376, 0.7011, 0.7102], ["F", "4e", 0.0353, 0.6727, 0.5371], ["F", "4e", 0.3003, -0.0004, 0.9054], ["F", "4e", 0.3018, 0.146, 0.2417], ["F", "4e", 0.3113, 0.1994, 0.0684], ["F", "4e", 0.317, 0.537, 0.2299], ["F", "4e", 0.3415, 0.6683, 0.8523], ["F", "4e", 0.3517, 0.5813, 0.0392], ["F", "4e", 0.4077, 0.6449, 0.6505]], "relaxed_in": "r²SCAN+U (U = 1.4 eV on Ti)", "starting_structure": "a calculated one from the Materials Project"}, "values": {"sites": {"Sr1": {"Vzz_1e21_V_per_m2": -4.18, "asymmetry": 0.64, "isotope": "87Sr", "quadrupole_coupling_size_MHz": 30.8, "highest_NQR_line_MHz": 4.96}, "Sr2": {"Vzz_1e21_V_per_m2": -4.71, "asymmetry": 1.0, "isotope": "87Sr", "quadrupole_coupling_size_MHz": 34.7, "highest_NQR_line_MHz": 5.29}, "Ti1": {"Vzz_1e21_V_per_m2": 6.68, "asymmetry": 0.24, "Vzz_axis": "at 13° to its shortest bond (to F)", "isotope": "49Ti", "quadrupole_coupling_size_MHz": 39.9, "highest_NQR_line_MHz": 8.5}, "Ti2": {"Vzz_1e21_V_per_m2": 5.32, "asymmetry": 0.32, "Vzz_axis": "at 33° to its shortest bond (to F)", "isotope": "49Ti", "quadrupole_coupling_size_MHz": 31.8, "highest_NQR_line_MHz": 6.73}, "F1": {"Vzz_1e21_V_per_m2": 4.12, "asymmetry": 0.68}, "F2": {"Vzz_1e21_V_per_m2": 2.95, "asymmetry": 0.89}, "F3": {"Vzz_1e21_V_per_m2": 3.71, "asymmetry": 0.59}, "F4": {"Vzz_1e21_V_per_m2": 4.31, "asymmetry": 0.4}, "F5": {"Vzz_1e21_V_per_m2": 4.41, "asymmetry": 0.8}, "F6": {"Vzz_1e21_V_per_m2": -5.21, "asymmetry": 0.8}, "F7": {"Vzz_1e21_V_per_m2": 5.98, "asymmetry": 0.44}, "F8": {"Vzz_1e21_V_per_m2": 4.86, "asymmetry": 0.71}, "F9": {"Vzz_1e21_V_per_m2": 3.29, "asymmetry": 0.91}, "F10": {"Vzz_1e21_V_per_m2": 6.79, "asymmetry": 0.53}}}, "ground_state": {"method": "r²SCAN+U", "program": "dft", "energy_above_hull_meV_per_atom": 6, "magnetic_order": "antiferromagnetic", "kind_of_order_is_decided_in_this_method": false}, "notes_on_the_results": {"notes": ["Where the asymmetry is near 1, Vzz's sign and axis say little.", "The remaining notes are on the crystal's structure and ground state.", "The magnetic order is undecided, since the lowest states are too close to rank with confidence.", "The gap depends on the order: in r²SCAN+U and on the same k-points, another state, with a net moment of 0.5 μB per formula unit, has a gap that is 0.10 eV narrower.", "The electrons with a U may settle in several states, and this is the lowest that a search found in this cell."]}, "run_times": {"this_property": ["r²SCAN+U single point with electric field gradients (56 atoms, 48 k-points, spin-polarised): 6.8 min on 16 vCPUs (Intel Xeon)."]}}